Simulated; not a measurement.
{"material": "amorphous Fe₅₈Co₂₈Zr₁₄", "nominal_atomic_percent": {"Co": 28.0, "Fe": 58.0, "Zr": 14.0}, "how_its_cells_were_made": "The learned potential PET-OMat-S 1.0 cooled 4 melts of about 100 atoms (starting temperature 1500 to 1900 K) at 12 to 15 K/ps, with its pressure corrected to DFT's, to 45% of their starting temperature, and then to 300 K in a few ps. VASP, in r²SCAN at one k-point, with collinear spin from a ferromagnetic start, then relaxed each glass's atoms and volume at 0 K. So fast a quench leaves more disorder than a real glass has, and the composition may really crystallise or unmix.", "cell": "Number 4 of 4. One cell's values scatter about the glass's.", "atoms_in_the_cell": {"Co": 28, "Fe": 58, "Zr": 14}, "structure": {"method": "A learned potential's quench, relaxed in r²SCAN by VASP.", "cubic_cell_side_angstrom": 10.949, "positions_angstrom": {"Co": [[9.45, 7.04, 10.48], [1.42, 4.42, 0.21], [5.98, 1.85, 7.03], [3.98, 7.98, 7.73], [2.79, 10.05, 6.63], [2.82, 7.64, 2.15], [6.94, 4.16, 6.63], [7.66, 3.34, 10.89], [1.95, 9.32, 0.43], [3.98, 6.26, 3.58], [1.72, 2.13, 3.82], [9.97, 8.61, 6.92], [10.1, 5.87, 3.1], [1.34, 6.99, 4.17], [9.15, 1.45, 10.23], [6.93, 10.06, 9.86], [0.55, 10.21, 7.66], [4.88, 7.5, 1.06], [1.57, 9.26, 3.03], [3.7, 1.4, 6.0], [5.34, 0.17, 0.49], [8.34, 2.12, 6.11], [4.62, 10.83, 8.44], [6.09, 5.18, 0.45], [10.58, 2.46, 5.18], [0.75, 4.45, 4.79], [10.49, 6.24, 5.73], [8.58, 5.44, 1.02]], "Fe": [[8.04, 2.6, 8.43], [2.66, 7.49, 10.12], [1.22, 0.85, 5.8], [10.93, 0.21, 3.7], [5.68, 5.12, 4.78], [0.42, 10.85, 10.22], [0.6, 4.79, 7.35], [3.22, 8.2, 5.11], [2.55, 3.01, 1.67], [6.56, 9.25, 1.44], [5.49, 6.09, 7.24], [8.84, 7.9, 1.7], [9.92, 6.51, 8.06], [7.35, 3.81, 2.23], [7.61, 0.15, 4.92], [6.21, 8.35, 8.16], [7.57, 6.04, 8.9], [10.12, 0.81, 1.4], [4.78, 8.6, 3.32], [5.07, 6.6, 9.74], [2.49, 9.6, 8.98], [9.18, 4.35, 7.15], [7.88, 6.64, 6.42], [5.38, 2.66, 0.76], [7.8, 9.04, 6.3], [2.14, 0.94, 8.08], [3.47, 3.58, 4.23], [8.69, 10.23, 2.73], [1.93, 5.06, 2.87], [1.64, 3.24, 9.06], [9.77, 10.91, 5.96], [7.14, 8.92, 3.95], [3.68, 3.72, 10.54], [5.74, 10.84, 3.19], [0.6, 2.17, 10.89], [1.57, 0.55, 1.84], [2.94, 5.61, 5.61], [0.84, 6.02, 9.54], [10.78, 9.49, 1.53], [4.74, 4.37, 2.32], [4.05, 1.47, 2.58], [3.32, 5.73, 0.77], [8.87, 1.76, 3.66], [3.91, 2.39, 8.3], [7.33, 0.04, 7.63], [8.47, 8.37, 8.75], [3.77, 10.05, 1.73], [7.05, 7.55, 10.78], [2.12, 3.13, 6.45], [0.11, 8.51, 9.61], [6.21, 1.37, 9.57], [8.91, 9.71, 0.06], [2.95, 10.82, 4.16], [5.64, 7.46, 5.36], [4.59, 3.8, 6.46], [9.4, 10.58, 8.7], [4.68, 9.11, 10.26], [0.96, 9.41, 5.29]], "Zr": [[8.65, 4.47, 4.58], [1.44, 7.54, 7.22], [10.59, 1.95, 7.89], [6.06, 2.43, 4.34], [5.88, 4.0, 9.03], [9.85, 4.32, 9.88], [0.53, 6.85, 1.21], [10.44, 3.41, 2.15], [3.16, 0.96, 10.59], [3.14, 5.25, 8.38], [9.76, 8.3, 4.22], [6.77, 6.54, 2.72], [7.51, 1.14, 1.34], [5.26, 10.11, 5.87]]}}, "density": {"method": "The volume that VASP's r²SCAN gave after the learned potential's quench.", "known_error": "Against 31 measured amorphous metals it was 3% high on average, and its root-mean-square error in a change was 9%.", "g_per_cm3": 7.8}}